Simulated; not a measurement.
{"formula": "V2O5", "space_group": "Pmmn", "property": "point defect", "of": {"defect": "Ti on V's site"}, "method": {"name": "r²SCAN+rVV10 supercell at one k-point, searched from several starting structures in PBEsol, relaxed in VASP, given its energies by single points in our DFT code, corrected for its size, and set against HSE06's band edges", "program": "VASP 6.6.1 for the supercells' structures, with our DFT code for their energies, our DFT code for the band edges and the permittivity, and pydefect 0.10.1 for the correction", "known_error": "Twenty-four acceptors' levels were 0.26 eV from measured ones on average, and mostly too deep; formation energies were 0.5 eV off for Schottky and Frenkel pairs, nearly all in halides, and a like calculation of neutral oxygen vacancies was 0.8 eV off. All those tests but the oxygen vacancies' had VASP's energies for the supercells, and not our DFT code's. The cells weren't relaxed again in our DFT code, which would usually change the energies only slightly. A capture's relaxation and emission peak are more sensitive to that."}, "notes": ["Charges from +3 to −1 were calculated, in a supercell of 112 atoms whose images lie 11.0 Å apart. There, at one mean-value k-point, away from Γ, VASP relaxed 15 defect structures with PBEsol, and then, with r²SCAN+rVV10, the best at each charge that the defect held. A relaxation stops, often at its first step in the second functional, once it is predicted to gain under 4 meV more in the first or 8 meV in the second, and that gain is counted. One that runs out of steps may have up to 50 meV left. The size correction (after Kumagai and Oba) uses a static permittivity of 5 to 27 by axis.", "Where Ti has a partly filled d or f shell, its levels are less sure, since r²SCAN misplaces such a shell.", "This Ti has no valence electron left to give once the defect's charge is −1, so at +1 the further holes are on the host's atoms, some of which may have formed a new bond. Only the nearest neighbours are listed, so longer bonds may be left out. In such a compound of V, HSE06's gap may be too wide as well as too narrow, and the levels' depths err with it. The edges' error also passes into the formation energies of charged states, and of those with a shallow or localised carrier.", "The remaining notes are on the crystal's structure and ground state.", "A real form can lie above another if it is made at high pressure or temperature. DFT can also misrank two forms, as r²SCAN puts rutile above anatase, and hcp Co above bcc.", "In our tests on thirteen oxides of pentavalent V, the gap in r²SCAN was from 13% narrower than the measured one to 30% wider, and more often wider."], "caution": "Some of these results are doubtful; see the notes after them.", "structure": {"origin_choice": 2, "cell": {"a": 3.535, "b": 11.563, "c": 4.222}, "sites": [["V", "4e", 0.25, 0.1018, 0.1119], ["O", "2a", 0.25, 0.25, 0.0065], ["O", "4e", 0.25, 0.1032, 0.4852], ["O", "4e", 0.25, 0.5687, 0.9962]], "relaxed_in": "r²SCAN+rVV10", "starting_structure": "a measured one from the Crystallography Open Database"}, "values": {"host_band_gap_eV": 3.26, "stable_charges": [2, 1, -1], "transition_levels": [{"charges": "+2/+1", "above_valence_band_eV": 1.33, "below_conduction_band_eV": 1.94}, {"charges": "+1/-1", "above_valence_band_eV": 1.54, "below_conduction_band_eV": 1.72}], "formation_energy_with_fermi_level_at_valence_band_top_eV": {"+2": -0.87, "+1": null, "0": 2.27, "-1": 3.54}, "formation_energy_with_fermi_level_in_mid_gap_eV": null, "growth_for_these_energies": {"favours_the_defect": "most", "chemical_potentials_from_elements_at_0_K_eV": {"Ti": -7.94, "V": -5.98}, "in_equilibrium_with": ["solid V₃O₇ from the Materials Project", "solid TiO₂ from the Materials Project"]}, "unpaired_electrons": {"+2": 1, "+1": null, "-1": 0}, "capture_of_a_carrier": {"charge_before": 0, "captures": "electron", "zero_phonon_line_eV": 1.99, "relaxation_energy_eV": 1.18, "mean_phonon_energy_meV": 72, "huang_rhys_factor": 16.3, "classical_barrier_to_nonradiative_capture_eV": 0.14, "emission_peak_if_radiative_eV": 0.82, "emission_width_at_300_K_eV": 0.73}}, "ground_state": {"method": "r²SCAN+rVV10", "program": "our DFT code", "energy_above_hull_meV_per_atom": 13, "magnetic_order": "none"}, "notes_on_the_results": {"notes": ["Aligned by the mean electrostatic potential, HSE06's valence-band top lies 0.66 eV below r²SCAN+rVV10's, and its conduction-band bottom 0.59 eV above r²SCAN+rVV10's, whose gap is 2.01 eV with the supercell's settings. Unless it is said below, a deep level stays put while those edges move, so its depth changes by that edge's shift.", "The formation energies and levels are from single points in our DFT code with r²SCAN+rVV10, at the same k-point, on the structures that VASP relaxed: the perfect cell's and the defect's at charges of +3, +2, +1, 0 and −1. The elements' energies are our DFT code's too, as the chemical potentials are. The structures, the spins, the orbitals that decide which states count and the relaxation that follows a capture are VASP's. So are r²SCAN's own gap and band edges above.", "The level (+1/−1) takes more than one electron at once (negative U), and there the charge 0 lies 0.27 eV higher.", "At a charge of −1, it has 4 O at 1.68 to 1.95 Å, where V had 4 O at 1.58 to 1.87 Å. At a charge of +1, it has 6 O at 1.88 to 1.98 Å, where V had 5 O at 1.58 to 2.03 Å, and lies 0.7 Å off the site, and one O atom has moved 1.1 Å off its site. At a charge of +2, with one unpaired electron and 88% of the atoms' spin on two O, it has 6 O at 1.86 to 2.07 Å, where V had 5 O at 1.58 to 2.03 Å, and lies 0.8 Å off the site, and one O atom has moved 1.2 Å off its site.", "At a charge of 0 the defect can capture an electron from the conduction-band bottom, which frees 1.99 eV. The atoms then move, by 2.5 amu^½ Å in mass-weighted distance, and give 1.18 eV to phonons, so the emission peaks at 0.82 eV. Of that relaxation, 0.22 eV is the correction for the cell's size, mostly for the ions' polarisation beyond it. The motion and its forces are only those within the cell. By the forces that set off that motion, the phonons' mean energy is 72 meV, and so the Huang–Rhys factor is 16. That makes the band 0.69 eV wide at half its height in the cold, and 0.73 eV at 300 K. The two states' parabolas cross 0.14 eV up, which is the classical barrier to capture without light. Any error in HSE06's gap passes into these energies. This capture is at the level (0/−1), 1.27 eV above the valence-band top and 1.99 eV below the conduction-band bottom. That isn't among the levels above, since the state at a charge of 0 misses being stable by 0.27 eV where it comes nearest. In that state, with one unpaired electron and 65% of the atoms' spin on one O, it has 5 O at 1.81 to 2.03 Å, where V had 5 O at 1.58 to 2.03 Å. Stiff modes rule the phonons' mean energy, so the Huang–Rhys factor is a lower bound. In our tests in GaN, this method's emission peaks were 0.15 to 0.9 eV too low.", "O₂ is taken as no richer than at 1000 K and 1 bar, and all else is at 0 K. With the Fermi level near enough to the valence-band top its energy is below zero, so it would form until it had pushed the Fermi level back.", "With two or more holes, this defect may have a lower structure than the search found, since two O atoms can then bond, and not every pair was tried. So the values that this is likeliest to change aren't given, and the others are for the structures that were found.", "The remaining notes are on the crystal's structure and ground state.", "The crystal's relaxation began in space group Pmn2_1 with 14 atoms in the primitive cell, and ended within 0.03 Å of the higher symmetry of space group Pmmn.", "The crystal lies 13 meV per atom above another structure of this formula, one from our own calculations in space group P4/n."]}, "run_times": {"this_property": ["Our DFT code, r²SCAN single point, 2 runs (14 atoms): 6 s (48 k-points) and 9 s (224 k-points) on 4 vCPUs (AMD EPYC).", "Our DFT code, r²SCAN single point with band energies (14 atoms, 48 k-points, bands at 97 k-points): 7 s on 16 vCPUs (AMD EPYC).", "Our DFT code, r²SCAN single point with band energies, 3 runs (14 atoms): from 8 s (48 k-points, bands at 31 k-points) to 9 s (120 k-points, bands at 4 k-points) on 4 vCPUs (AMD EPYC), summing to 25 s.", "Our DFT code, HSE06 single point with band energies (14 atoms, 64 k-points, bands at 3 k-points): 49 s on 16 vCPUs (AMD EPYC).", "Our DFT code, r²SCAN DFPT Γ-point phonons, permittivity and Born charges with their ground state (14 atoms, 100 k-points, further k-points of its own for the field's response): 31 s on 16 vCPUs (AMD EPYC).", "pydefect, finite-size charge corrections, 18 runs: 2 to 3 s each on 4 vCPUs (Intel Xeon), summing to 44 s.", "Our DFT code, r²SCAN+rVV10 single point, 6 runs (112 atoms, 1 k-point): from 38 s to 4.0 min (spin-polarised) on 4 vCPUs (Intel Xeon), summing to 16 min.", "Our DFT code, r²SCAN+rVV10 single point with band energies (14 atoms, 120 k-points, bands at 4 k-points): 12 s on 4 vCPUs (Intel Xeon).", "Its runs, timed or not, include those on the perfect crystal, and any on an element, but not those behind its hull of competing phases."]}}